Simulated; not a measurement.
{"reaction": "[La(NEt2)3]2 → 2 La(NEt2)3", "what": "Splitting the dimer of tris(diethylamido)lanthanum, in the gas", "ligands": {"NEt2": "diethylamido"}, "about": "Each species is calculated as one uncharged molecule in vacuum, in its lowest form found, whatever its form in a real solid, liquid or vapour. Molecules are chosen to fill series, and some have never been made.", "series": ["Splitting the dimer of M(NEt2)3, in the gas", "Splitting the dimer of LaZ3, in the gas"], "method": {"program": "The DFT code, in Gaussian basis sets, with all electrons and scalar relativity (X2C).", "structures": "Shapes, conformers and spins were searched with the learned potential OrbMol-v2. The lowest few of each spin were then relaxed in PBE0-D3(BJ), which also gave the harmonic vibrations. That used x2c-TZVPPall on C and H, and the energies' basis on other atoms.", "energies": "Single points on those structures, each with a search for lower electronic states, in x2c-TZVPPall (quadruple zeta from K on) with added diffuse functions, and with no counterpoise correction. Open shells are unrestricted, and so is a singlet where that lowers it. Each species has the spin that is lowest in ωB97M-V, which is the main method. ωB97M(2) is a double hybrid.", "thermal_terms": "An ideal gas at 1 bar, of rigid rotors with PBE0-D3(BJ)'s unscaled harmonic vibrations. The entropy of modes under about 100 cm⁻¹ is damped by Grimme's formula. Only one conformer counts, so entropies and free energies of floppy molecules are rough. All the methods share these terms, and the spin–orbit shift.", "charges_and_bond_orders": "Intrinsic charges and spin populations come from the DFT code's own form of intrinsic atomic orbitals, and bond orders are Wiberg–Mayer indices in similar orbitals.", "spin_orbit_coupling": "Its shift is that of self-consistent two-component PBE0, in a triple-zeta basis with spin–orbit core potentials on heavy atoms. A light degenerate radical has its first-order lowering instead, and a free F, Cl or Br atom has its hydride's shift plus that lowering (an atom's from the DFT code's built-in PBE atom)."}, "check_against_measurements": "This reaction counts as unchecked, as the check had too few cases like it. On 20 measured enthalpies of splitting dimers (halides of Li, Na, K, Al, Ga, In, Sn and Fe, and Al2Me6), ωB97M-V is off by a mean of 5 kJ/mol (3.1%), and passes the marks that were set beforehand.", "check_of_the_search": "Of 139 random reactions that were searched again, with 2.5 times the effort and other random starts, 0 of 263 species and 2 of 32 saddles came out over 4 kJ/mol lower. The largest fall in a barrier was 41 kJ/mol (13%). The reaction enthalpies moved by a mean of 0.1 kJ/mol (0.04%). That leaves out 1 whose repeat hadn't ended.", "products_less_reactants": {"enthalpy_at_298_K_kJ_per_mol": {"ωB97M-V": 213.0, "PBE0-D3(BJ)": 206.9, "r²SCAN-D4": 189.3, "ωB97M(2)": 213.3}, "agreement": "The 4 values agree on its sign. They span 24 kJ/mol, or 11% of ωB97M-V's.", "its_parts_kJ_per_mol": {"ωB97M-V electronic energy": 222.6, "spin–orbit shift": -0.1, "PBE0-D3(BJ) zero-point energy": -7.9, "heating to 298 K": -1.7}, "PBE0-D3(BJ)_entropy_at_298_K_J_per_mol_K": 223, "ωB97M-V_Gibbs_energy_at_1_bar_kJ_per_mol": {"298 K": 146, "500 K": 99, "700 K": 53}, "D3(BJ)_dispersion's_part_of_PBE0's_value_kJ_per_mol": 70.6}, "ceilings_on_the_rate": {"method": "A rough ceiling, as no path was searched: the equilibrium constant, times the rate at which the two products would rejoin if every collision of hard spheres 5 Å across did so, and at most kT/h. A barrier to rejoining, a change of spin or the need to line up makes the real rate lower, perhaps by powers of ten. It's the forward rate alone, in the high-pressure limit, so a small molecule at a reactor's pressure can be far slower, and a surface far faster. The rates aren't checked against measurements, and an error of 10 kJ/mol changes one 8-fold at 300 °C. The methods share their entropies, whose error can be tenfold too, and isn't in the spread.", "200 °C": {"log10_of_the_rate_per_s": {"ωB97M-V": -2.5, "PBE0-D3(BJ)": -1.8, "r²SCAN-D4": 0.1, "ωB97M(2)": -2.5}, "spread_across_methods_in_powers_of_ten": 2.7, "in_ωB97M-V": {"set_by": "the products' parting", "ΔH_kJ_per_mol": 210, "log10_of_the_prefactor_of_exp(−ΔH/RT)_per_s": 20.7}}, "300 °C": {"log10_of_the_rate_per_s": {"ωB97M-V": 1.6, "PBE0-D3(BJ)": 2.2, "r²SCAN-D4": 3.8, "ωB97M(2)": 1.6}, "spread_across_methods_in_powers_of_ten": 2.2, "in_ωB97M-V": {"set_by": "the products' parting", "ΔH_kJ_per_mol": 208, "log10_of_the_prefactor_of_exp(−ΔH/RT)_per_s": 20.6}}, "400 °C": {"log10_of_the_rate_per_s": {"ωB97M-V": 4.5, "PBE0-D3(BJ)": 5.0, "r²SCAN-D4": 6.4, "ωB97M(2)": 4.5}, "spread_across_methods_in_powers_of_ten": 1.9, "in_ωB97M-V": {"set_by": "the products' parting", "ΔH_kJ_per_mol": 207, "log10_of_the_prefactor_of_exp(−ΔH/RT)_per_s": 20.6}}}, "species": [{"species": "[La(NEt2)3]2", "name": "tris(diethylamido)lanthanum dimer", "formula": "C24H60La2N6", "spin": "singlet", "starts_relaxed": {"by the learned potential": 124, "by DFT, until clearly higher": 3}, "in_PBE0-D3(BJ)": {"bonds_to_the_centre": [{"ligand": "NEt2", "count": 2, "distances_Å": {"La–N": 2.286}, "bond_order": 0.89, "relaxed_force_constant_N_per_m": 171, "ligand's_intrinsic_charge_e": -0.35}, {"ligand": "NEt2", "count": 2, "binds": "bridging", "distances_Å": {"La–N": [2.554, 2.575]}, "sum_of_those_bonds'_orders": 0.94, "ligand's_intrinsic_charge_e": -0.36}, {"ligand": "NEt2", "count": 1, "distances_Å": {"La–N": 2.311}, "bond_order": 0.88, "relaxed_force_constant_N_per_m": 158, "ligand's_intrinsic_charge_e": -0.36}, {"ligand": "NEt2", "count": 1, "distances_Å": {"La–N": 2.274}, "bond_order": 0.96, "relaxed_force_constant_N_per_m": 175, "ligand's_intrinsic_charge_e": -0.35}], "angles_degrees": {"N–La–N": [83, 111, 112, 113, 115, 120]}, "distance_between_the_centres_Å": 3.844, "bond_order_between_the_centres": 0.03, "centre's_charge_e": {"intrinsic": 1.07, "Bader": 2.02}, "dipole_moment_D": 0.84, "highest_filled_level_eV": -5.21, "orbital_gap_eV": 4.77, "zero_point_energy_kJ_per_mol": 2165.6, "entropy_at_298_K_J_per_mol_K": 1148, "strongest_harmonic_infrared_bands_[cm⁻¹,km/mol]": [[2905, 266], [2920, 406], [2926, 416], [2945, 271], [3120, 242]], "atoms_Å": "La 0.000 0.000 0.000; C -3.815 1.520 -1.074; C -2.731 0.477 -1.323; N -2.268 -0.234 -0.166; C -3.206 -1.193 0.343; C -2.552 -2.114 1.357; H -4.087 2.035 -1.999; H -4.716 1.049 -0.679; H -3.480 2.264 -0.350; H -3.093 -0.222 -2.099; H -1.870 0.998 -1.793; H -3.616 -1.806 -0.481; H -4.081 -0.719 0.818; H -2.178 -1.551 2.215; H -3.257 -2.855 1.736; H -1.715 -2.662 0.910; C -0.733 -2.496 -2.512; C 0.773 -2.394 -2.368; N 1.155 -1.406 -1.394; C 2.570 -1.147 -1.388; C 3.458 -2.296 -0.924; H -1.162 -1.546 -2.840; H -1.005 -3.257 -3.245; H -1.206 -2.763 -1.563; H 1.166 -3.392 -2.117; H 1.208 -2.148 -3.353; H 2.920 -0.817 -2.384; H 2.768 -0.282 -0.729; H 3.144 -2.655 0.058; H 3.407 -3.136 -1.618; H 4.503 -1.981 -0.861; C -1.127 3.506 0.764; C -0.239 3.347 -0.455; N 0.859 2.417 -0.225; C 1.860 2.539 -1.279; C 1.429 2.042 -2.655; H -1.931 4.217 0.564; H -1.599 2.561 1.043; H -0.574 3.879 1.634; H -0.875 3.048 -1.304; H 0.156 4.335 -0.743; H 2.759 1.983 -0.983; H 2.184 3.589 -1.380; H 0.568 2.598 -3.027; H 2.238 2.162 -3.380; H 1.170 0.977 -2.632; La 2.078 2.528 2.016; C 1.955 5.735 1.517; C 1.480 5.623 2.957; N 1.564 4.274 3.440; C 1.357 4.182 4.856; C 1.735 2.810 5.384; H 1.904 6.764 1.160; H 2.996 5.408 1.416; H 1.336 5.143 0.833; H 2.100 6.297 3.575; H 0.454 6.030 3.024; H 0.311 4.400 5.144; H 1.965 4.936 5.387; H 2.788 2.590 5.178; H 1.593 2.741 6.463; H 1.121 2.021 4.938; C 5.708 1.942 -0.303; C 4.929 1.432 0.904; N 4.332 2.450 1.729; C 5.261 3.338 2.388; C 6.161 2.670 3.422; H 6.589 2.508 0.003; H 6.050 1.111 -0.925; H 5.085 2.599 -0.914; H 4.122 0.781 0.533; H 5.580 0.754 1.480; H 5.896 3.876 1.666; H 4.676 4.116 2.896; H 5.561 2.168 4.185; H 6.814 1.923 2.967; H 6.798 3.406 3.917; C -1.017 0.900 3.364; C 0.152 -0.066 3.393; N 1.095 0.163 2.308; C 2.169 -0.824 2.360; C 3.185 -0.632 3.482; H -1.689 0.714 4.204; H -0.689 1.942 3.440; H -1.614 0.803 2.451; H 0.634 0.006 4.379; H -0.238 -1.100 3.356; H 2.717 -0.807 1.410; H 1.754 -1.844 2.440; H 2.710 -0.649 4.464; H 3.934 -1.426 3.463; H 3.718 0.319 3.371"}}, {"species": "La(NEt2)3", "name": "tris(diethylamido)lanthanum", "formula": "C12H30LaN3", "spin": "singlet", "starts_relaxed": {"by the learned potential": 52, "by DFT, until clearly higher": 2}, "in_PBE0-D3(BJ)": {"bonds_to_the_centre": [{"ligand": "NEt2", "count": 2, "distances_Å": {"La–N": 2.306}, "bond_order": 0.9, "relaxed_force_constant_N_per_m": 162, "ligand's_intrinsic_charge_e": -0.35}, {"ligand": "NEt2", "count": 1, "distances_Å": {"La–N": 2.286}, "bond_order": 0.94, "relaxed_force_constant_N_per_m": 171, "ligand's_intrinsic_charge_e": -0.35}], "angles_degrees": {"N–La–N": [108, 113, 116]}, "centre's_charge_e": {"intrinsic": 1.05, "Bader": 2.0}, "dipole_moment_D": 3.09, "highest_filled_level_eV": -5.12, "orbital_gap_eV": 4.16, "zero_point_energy_kJ_per_mol": 1078.9, "entropy_at_298_K_J_per_mol_K": 685, "strongest_harmonic_infrared_bands_[cm⁻¹,km/mol]": [[881, 133], [1197, 193], [1209, 204], [2919, 913], [2927, 223]], "atoms_Å": "La 0.000 0.000 0.000; C 0.509 -0.182 3.110; C -0.803 0.588 3.072; N -1.318 0.744 1.739; C -2.564 1.459 1.751; C -3.059 1.784 0.355; H 0.387 -1.204 2.726; H 1.303 0.323 2.545; H 0.874 -0.284 4.132; H -1.527 0.065 3.723; H -0.639 1.570 3.555; H -2.459 2.405 2.312; H -3.347 0.891 2.287; H -4.011 2.317 0.391; H -2.345 2.419 -0.177; H -3.209 0.881 -0.243; C 1.044 3.322 0.815; C 2.169 2.661 0.043; N 1.848 1.320 -0.364; C 2.893 0.773 -1.189; C 2.666 -0.690 -1.543; H 0.779 2.753 1.710; H 0.142 3.405 0.200; H 1.325 4.329 1.128; H 2.405 3.285 -0.837; H 3.085 2.677 0.661; H 3.872 0.851 -0.684; H 3.004 1.343 -2.129; H 1.742 -0.847 -2.113; H 2.645 -1.319 -0.643; H 3.479 -1.071 -2.163; C -2.450 -1.995 -0.929; C -2.242 -1.106 -2.145; N -1.074 -0.281 -1.999; C -0.698 0.403 -3.211; C -1.653 1.509 -3.649; H -1.596 -2.667 -0.787; H -3.336 -2.621 -1.040; H -2.595 -1.410 -0.012; H -3.163 -0.517 -2.299; H -2.154 -1.749 -3.039; H -0.588 -0.315 -4.044; H 0.295 0.851 -3.066; H -1.291 2.002 -4.555; H -1.750 2.262 -2.864; H -2.650 1.117 -3.862"}}], "notes_on_the_results": {"remarks": ["The dimer is bridged by 2 NEt2."]}, "run_times": ["search over shapes, conformers and spins, with the learned potential OrbMol-v2, 2 runs (46 to 92 atoms): 733 to 6,045 s each on 4 vCPUs (AMD EPYC).", "PBE0-D3(BJ) relaxations and vibrations, in the DFT code (92 atoms): 273 s on one H200.", "single points in four functionals, with PBE0's charges and bond orders, in the DFT code (92 atoms): 96 s on one H200.", "PBE0-D3(BJ) relaxations and vibrations, in the DFT code (46 atoms): 1,358 s on 16 vCPUs (AMD EPYC).", "single points in four functionals, with PBE0's charges and bond orders, in the DFT code (46 atoms): 562 s on 16 vCPUs (AMD EPYC).", "PBE0 single points without and with spin–orbit coupling, in the DFT code (92 atoms): 111 s on 32 vCPUs (AMD EPYC).", "PBE0 single points without and with spin–orbit coupling, in the DFT code (46 atoms): 73 s on 16 vCPUs (AMD EPYC)."]}